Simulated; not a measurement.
{"formula": "LaAuSb2", "space_group": "P4/nmm", "property": "relaxed structure and ground state", "method": {"name": "revPBE", "program": "dft", "in_general": "The crystal is relaxed with density functional theory in a plane-wave PAW code, using revPBE, a GGA functional, with spin. DFT starts from a learned potential's guess (PET-MAD or PET-OMat) where that lies near the starting structure, and from the starting structure too where the guess goes far. A few collinear magnetic orders are tried wherever a moment survives, and the relaxation keeps the starting symmetry unless such an order lowers it. All this is at 0 K, for perfectly ordered crystals, without zero-point energy, spin–orbit coupling, a Hubbard U or long-range dispersion forces."}, "values": {"volume_Å3_per_atom": 27.14, "density_g_per_cm3": 8.86, "formation_energy_eV_per_atom": -0.761, "band_gap_eV": 0.0, "magnetic_order": "none"}, "structure": {"origin_choice": 2, "cell": {"a": 4.507, "c": 10.69}, "sites": [["La", "2c", 0.25, 0.25, 0.2528], ["Au", "2a", 0.75, 0.25, 0], ["Sb", "2b", 0.75, 0.25, 0.5], ["Sb", "2c", 0.25, 0.25, 0.8286]], "relaxed_in": "revPBE", "starting_structure": "a measured one from the Crystallography Open Database", "before_relaxation": {"space_group": "P4/nmm", "origin_choice": 2, "cell": {"a": 4.436, "c": 10.432}, "sites": [["La", "2c", 0.25, 0.25, 0.2468], ["Au", "2a", 0.75, 0.25, 0], ["Sb", "2b", 0.75, 0.25, 0.5], ["Sb", "2c", 0.25, 0.25, 0.8306]]}}, "measured": ["Measured at an unlisted temperature: a = 4.436 Å and c = 10.432 Å (Journal of Alloys and Compounds 245, 5, 1996; COD 1510213). The relaxed volume is 5.8% larger. In the measured cell, the relaxed fractional coordinates put every atom within 0.07 Å of its measured place."], "notes_on_the_results": {"notes": ["Relaxed LaAuSb₂: space group P4/nmm, 8 atoms in the primitive cell, 27.14 Å³ per atom, 8.86 g/cm³", "Neighbours: La has 8 Sb (4 at 3.30 and 4 at 3.47 Å) and 4 Au at 3.52 Å [distorted cuboctahedron]. Au has 4 Sb at 2.90 Å, 4 Au at 3.19 Å and 4 La at 3.52 Å. Sb1 has 4 Sb at 3.19 Å and 4 La at 3.47 Å. Sb2 has 4 Au at 2.90 Å and 4 La at 3.30 Å.", "Formation energy: −0.761 eV per atom, from double hcp La (space group P6_3/mmc), fcc Au (space group Fm-3m) and rhombohedral Sb (space group R-3m).", "Magnetism: no moments. No lower state came from starting with parallel spins.", "Band gap (revPBE): none, so it is a metal. The density of states at the Fermi level, averaged over about 0.1 eV, is 0.30 per eV per atom."]}, "run_times": {"this_calculation": ["revPBE single point, 5 runs (8 atoms): from 5 s (75 k-points, spin-polarised) to 11 s (144 k-points, spin-polarised, light settings) on 4 vCPUs, summing to 36 s.", "revPBE relaxation (8 atoms, 192 k-points, 5 steps): 20 s on 4 vCPUs (Intel Xeon).", "revPBE single point with band energies (8 atoms, 196 k-points, bands at 121 k-points): 12 s on 4 vCPUs (AMD EPYC).", "Together these used 4.5 vCPU-minutes."]}}